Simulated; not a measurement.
{"formula": "Cs3Pb2Cl4F3", "space_group": "Imm2", "property": "band gap", "method": {"name": "HSE06, without phonons or spin–orbit coupling, but for the values that name the coupling", "program": "dft", "known_error": "In our tests on ten halides of Tl or Pb, HSE06 without spin–orbit coupling missed the measured gap by 0.3 eV on average, either way."}, "notes": ["The change that spin–orbit coupling makes to the gap is from HSE06 made self-consistent with it.", "In our tests on five halides of Tl or Pb, HSE06's gap with the coupling was 0.4 to 1.0 eV narrower than the measured one.", "Coordinates of k are in the reciprocal axes of the conventional cell."], "structure": {"cell": {"a": 4.717, "b": 27.496, "c": 5.755}, "sites": [["Cs", "2a", 0, 0, 0], ["Cs", "4d", 0, 0.1832, 0.0531], ["Pb", "4d", 0, 0.413, 0.0963], ["Cl", "4d", 0, 0.3069, 0.0757], ["Cl", "4d", 0, 0.4091, 0.5889], ["F", "2b", 0, 0.5, 0.152], ["F", "4d", 0, 0.0856, 0.6671]], "relaxed_in": "r²SCAN+rVV10", "starting_structure": "a calculated one from the Alexandria database"}, "values": {"band_gap_eV": 4.12, "gap_type": "indirect", "valence_top_at": "zone-boundary point k = (0.5, 0, 0.5)", "conduction_bottom_at": "zone-boundary point k = (0, 0.5, 0.5)", "least_direct_gap_eV": 4.16, "least_direct_gap_at": "zone-boundary point k = (0.5, 0, 0.5)", "band_gap_with_spin_orbit_eV": 3.11, "least_direct_gap_with_spin_orbit_eV": 3.14}, "ground_state": {"method": "r²SCAN+rVV10", "program": "dft", "energy_above_hull_meV_per_atom": 71, "band_gap_eV": 3.58, "band_gap_with_spin_orbit_eV": 2.56, "magnetic_order": "none"}, "run_times": {"this_property": ["HSE06 single point with band energies, 2 runs (12 atoms, bands at 4 k-points): 13 s (25 k-points) and 23 s (15 k-points) on 16 vCPUs.", "HSE06+SOC single point with band energies (12 atoms, 15 k-points, bands at 4 k-points): 2.7 min on 16 vCPUs (Intel Xeon).", "Together these used 52 vCPU-minutes."]}}